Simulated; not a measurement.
{"formula": "MnNiAs", "space_group": "Pnma", "property": "magnetic moments under pressure", "method": {"name": "r²SCAN, from cells of slightly less and more volume with the shape and atoms relaxed, at 0 K", "program": "dft", "known_error": "In our tests of r²SCAN on three strongly magnetic metals, the net moment's fall with pressure was within 12% of the measured one in two of them, but three times too small in YFe₂, and in 29 crystals whose d ln m/d ln V was 1 or more, another meta-GGA found no magnetic order in half, and typically differed by a factor of two in the rest."}, "notes": ["r²SCAN can give V, Cr or Mn moments that are too large, or that the real metal lacks, and may then make it far too soft. In one test, on ten metals in which a third or more of the atoms were of those elements and had at least 1 μB, three bulk moduli were 24 to 43% below the measured ones, and the rest within 18%.", "The remaining notes are on the crystal's structure and ground state.", "A real form can lie above another if it is made at high pressure or temperature. DFT can also misrank two forms, as r²SCAN puts rutile above anatase, and hcp Co above bcc.", "r²SCAN can give a metal moments that are too large, or that the real one lacks, and can choose the wrong order.", "r²SCAN's large moments on Mn made several metals' volumes over 5% too large in our tests."], "structure": {"cell": {"a": 6.268, "b": 3.813, "c": 6.957}, "sites": [["Mn", "4c", 0.0217, 0.25, 0.1817], ["Ni", "4c", 0.1378, 0.25, 0.5563], ["As", "4c", 0.261, 0.25, 0.8763]], "relaxed_in": "r²SCAN", "starting_structure": "a calculated one from the Materials Project"}, "values": {"log_moment_slope_with_log_volume": 0.42, "hydrostatic_bulk_modulus_GPa": 122}, "ground_state": {"method": "r²SCAN", "program": "dft", "energy_above_hull_meV_per_atom": 17, "magnetic_order": "ferromagnetic"}, "notes_on_the_results": {"notes": ["With 2% less and more volume (steps of 0.02 in ln V), and the shape and atoms relaxed, in the same magnetic order, the pressure changes by +2.56 and −2.33 GPa, which is a bulk modulus of 122 GPa. Each 1% of volume changes a by 0.44%, b by 0.35% and c by 0.21%.", "The integral of the spin density's size, which is 1.47 μB per atom, changes by −0.83% when squeezed and by +0.87% when stretched, so d ln m/d ln V is 0.42. The net moment changes by −0.014 and +0.010 μB per formula unit.", "The remaining notes are on the crystal's structure and ground state.", "The crystal lies 17 meV per atom above another structure of this formula, one built by analogy with a form of MnNiSb, in space group F-43m."]}, "run_times": {"this_property": ["r²SCAN relaxation in a fixed cell, 6 runs (12 atoms, 540 k-points, spin-polarised): from 31 s (2 steps) to 52 s (4 steps) on 16 vCPUs (AMD EPYC), summing to 4.2 min."]}}